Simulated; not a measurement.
{"formula": "NaLiUCl6", "space_group": "P-31c", "property": "magnetic ordering temperature, exchange couplings and magnons", "method": {"name": "r²SCAN+U (U = 1 eV on uranium) fit to collinear orders' energies, with a classical Monte Carlo", "program": "The DFT code and UppASD 6.0.2", "known_error": "Our tests had too few crystals with such spins to give its error."}, "notes": ["These values belong to the calculated collinear order, which may well not be the real one, and another order would have others.", "The couplings are from the energies of collinear orders, with the relaxed crystal held. 9 runs were made, in cells of up to 36 atoms. The k-meshes have 12 to 32 points.", "The Curie–Weiss temperature is much rougher than an ordering temperature, and can have the wrong sign where couplings compete.", "With the same couplings, quantum spins S would have mean-field and Curie–Weiss temperatures (S + 1)/S times as large as these classical ones.", "With a U the couplings and magnons may still be too strong. Classical spins order too low, which can hide that in the temperature.", "The remaining notes are on the crystal's structure and ground state.", "The ground state's moments on uranium are the spins alone, without the orbital moments that spin–orbit coupling brings. The real moments on uranium, and their order, may be quite different, or they may vanish.", "In our tests on UO₂, CeO₂ and CeF₃, the gap in r²SCAN+U was about 1 to 3 eV too narrow (against the measured gaps in Chen and Kaltsoyannis, J. Phys. Chem. C 126, 11426, 2022; Lukens et al., Chemical Science, 2023; and Itoh et al., Journal of Luminescence, 2009).", "With spin–orbit coupling a gap in r²SCAN+U is usually too narrow, so it needn't be nearer the real one than the gap without.", "r²SCAN+U can choose the wrong magnetic order, or give one to a crystal that really has none."], "caution": "Some of these results are doubtful; see the notes after them.", "structure": {"cell": {"a": 6.629, "c": 12.454}, "sites": [["Na", "2b", 0, 0, 0], ["Li", "2c", "1/3", "2/3", 0.25], ["U", "2d", "2/3", "1/3", 0.25], ["Cl", "12i", 0.0052, 0.3542, 0.1305]], "relaxed_in": "r²SCAN+U (U = 1 eV on uranium)", "starting_structure": "a calculated one from the Alexandria database"}, "values": {"curie_temperature_K": null}, "ground_state": {"method": "r²SCAN+U", "program": "dft", "energy_above_hull_meV_per_atom": 0, "magnetic_order": "ferromagnetic", "kind_of_order_is_decided_in_this_method": false}, "notes_on_the_results": {"notes": ["Because of the f moments of U, none of the figures below is given as a value.", "They are fitted to E = −Σ J e·e over pairs of unit vectors, so a positive J favours parallel spins. There are 2 couplings, out to 7.3 Å, which take in those of longer bonds. The fit misses the energies by 0.00 meV per spin, where those energies span 0.07 meV per spin. The spins are U 2.0 μB, by the orders' net moments. Spin–orbit coupling is left out, and the functional describes the f moments of U badly, so what follows may be far from the truth.", "The chief couplings in meV, each with the first atom's number of such neighbours: U–U +0.02 (6 at 6.63 Å), 0.00 (6 at 7.31 Å).", "All of one atom's couplings add up to: U +0.08 meV.", "Cooled in UppASD, the model ends in another collinear order, 0.01 meV per spin below this order. That gain is 18.9% of the cooled state's energy. In that state the U–U pairs at 7.31 Å that are parallel in this order have a mean cosine of −1.00.", "In a classical Monte Carlo (UppASD) the cooled state orders at 0.27 K, against 0.39 K in mean field. That state isn't the collinear order that was calculated. The Curie–Weiss temperature is +0.32 K for these classical spins.", "The remaining notes are on the crystal's structure and ground state.", "The magnetic order is undecided, since the lowest states are too close to rank with confidence."]}, "run_times": {"this_property": ["r²SCAN+U single point, 2 runs (18 atoms, 32 k-points, spin-polarised): 29 to 35 s each on 4 vCPUs (AMD EPYC).", "r²SCAN+U single point, 7 runs (36 atoms, spin-polarised): from 16 s to 45 s (both of those: 12 k-points) on 16 vCPUs, summing to 3.7 min.", "UppASD, classical Heisenberg Monte Carlo temperature scan with the model's ground state (2 spins and 12 couplings per cell, supercells of some thousands of spins): 32 s on 16 vCPUs (AMD EPYC).", "Together these used 72 vCPU-minutes."]}}